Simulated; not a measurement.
{"fragment": "NH3", "formula": "H3N", "covered_by": "NH*, 6 in the cell, or 6.0 a nm²", "face": "Rh(111)", "about": "Part of a network of reactions for the thermal atomic layer deposition of Rh on itself. The slab was cut from the crystal at rev-vdW-DF2's lattice (a = 3.811 Å), and is 6.6 Å thick, with its lowest 50% of atoms held. In rev-vdW-DF2's tests of this slab with Cl, CO and an adatom, a finer k-mesh than the energies' moved an energy of adsorption by up to 0.01 eV (0.6%), a wider cell (where the site was the same) by 0.04 eV (2.1%), and more held layers by 0.06 eV (3.0%), where the percentages are of those energies' mean size. The clean slab has no moment in rev-vdW-DF2, but r²SCAN+rVV10 has a magnetic state that is 3 meV an atom lower, which isn't used.", "method": "Plane-wave PAW DFT in our DFT code. rev-vdW-DF2 made the structures and vibrations, from starts that learned potentials proposed, and r²SCAN+rVV10, optB88-vdW and RPBE are single points on those structures. optB88-vdW is close kin to rev-vdW-DF2, so their agreement shows little. RPBE has no dispersion, so it binds large fragments too weakly, to the slab and to each other. A star marks what is adsorbed. Energies are electronic, with no zero-point energy unless they say so. PET-MAD ran with D3 dispersion. The slab is Rh64, with its lowest 32 atoms held, in a cell of 1.01 nm² by 22.5 Å, with a dipole correction. Its k-mesh is 2×2 shifted for structures and 3×3 shifted for energies, which are extrapolated from a Gaussian smearing of 0.2 eV. Each energy had a search for lower electronic states. rev-vdW-DF2's also tested for a magnet, and the other methods have spin only where it found one. In a bond or a structure the slab's atoms are marked (s) and the layer's (l), and z is from the slab's highest atom under the layer alone. Atoms count as bonded within 1.22 times the sum of their covalent radii plus 0.1 Å, and hollows of different stacking aren't told apart. Wavenumbers are with the slab held still, so by the reduced mass the stretch of a bond to one of its atoms is too low, by up to about half where that atom is much the lighter. The layer is held still too, so the stretch of a heavy atom's bond to one of its light atoms can be several times too low. The layer's copies are spectators, and whatever the equation names is added to them. Every structure has that same count, which stay whole on the slab but are arranged anew, and its energy is taken against the layer alone, as its own search arranged it, which needn't be the lowest way. What is added can squeeze the spectators into the rest of a small cell, which can cost more than on a wide face at this coverage. Only a metal atom that is added, bare or in a complex, may bond to spectators, and not if one of its ligands is their like. Any other bond to one counts as another species, and so as another step. Whether such a layer would form, or last at a process's temperature, isn't tested here.", "the_layer_alone_in_rev-vdW-DF2": {"copies_by_their_bonds": {"N to 3 Rh": 6}}, "known_errors": ["Against 9 binding energies of H, O and small molecules on Ru, Rh and Ir, derived from measurements, the mean absolute error was 0.33 eV (29% of the mean size) in rev-vdW-DF2, 0.49 (43%) in r²SCAN+rVV10, 0.33 (29%) in optB88-vdW and 0.29 (25%) in RPBE. In rev-vdW-DF2, all of them were too strong. RPBE's error is mostly that of NH₃ and two alkanes, which it binds too weakly or not at all. In rev-vdW-DF2, 7 differences between them of over 0.2 eV (0.61 on average) were 25% off, and 100% had the right sign. So rev-vdW-DF2 missed our pass mark (0.2 eV and 25%, with differences under 50% off and 85% right in sign). Trends between faces are barely tested. No measured case had a halogen, a precursor or a large ligand, or was on Mo or a compound.", "That check is of clean faces. Among spectators only two values were checked, water's binding among O on Ru and CO's barrier to burning among O on Rh (with 0.44 of a layer, against the measured 0.5), and the mean absolute error was 0.18 eV (20% of the mean size) in rev-vdW-DF2, 0.33 (37%) in r²SCAN+rVV10, 0.18 (21%) in optB88-vdW and 0.27 (30%) in RPBE. These are too few for a pass.", "A lower arrangement may exist. A fragment that is no step's reactant has seldom had such a start.", "Of 161 random states and tops on covered faces, a search twice as long from another seed found one lower by over 0.1 eV for 29 (18%), by 1.12 eV at most, and only a higher one for 25. It found one for 1 of the 2 that had none.", "In 14 random cases with no spin in the narrower cells, VASP's r²SCAN+rVV10 gave the saddles' heights over their two ends within 0.008 eV of this program's on average (1.0% of their mean size), and 0.04 eV at worst."], "search": "The learned potential PET-MAD relaxed 56 starts, and then 32 changes to the lowest. Another learned potential relaxed the lowest again. DFT relaxed 5 of the proposed structures.", "reaction": "NH3(g) → NH3*", "its_energy_eV": {"covered": {"rev-vdW-DF2": -0.69, "r²SCAN+rVV10": -0.85, "optB88-vdW": -0.7, "RPBE": -0.05, "range": "0.80 eV, 140% of their mean size (0.16 eV without RPBE)", "signs": "agree"}, "clean": {"rev-vdW-DF2": -1.14, "r²SCAN+rVV10": -1.26, "optB88-vdW": -1.13, "RPBE": -0.59}}, "rise_from_the_clean_face_eV": {"rev-vdW-DF2": 0.45, "r²SCAN+rVV10": 0.41, "optB88-vdW": 0.43, "RPBE": 0.54, "range": "0.13 eV, 28% of their mean size (0.04 eV without RPBE)", "signs": "agree"}, "in_rev-vdW-DF2": {"bonded": "N to 1 Rh", "bonded_on_the_clean_face": "N to 1 Rh", "bonds_to_the_slab_Å": {"N1–Rh(s)": [2.16]}, "own_bonds_Å": {"N1–H2": 1.02, "N1–H3": 1.02, "N1–H4": 1.02}, "bader_charge_e": 0.14, "bader_charges_e": {"N1": -0.99, "H2": 0.38, "H3": 0.37, "H4": 0.38}, "work_function_eV": {"the_layer_alone": 3.56, "with_it": 3.02}, "wavenumbers_cm-1": "85 132 142 329 573 579 1042 1554 1563 3305 3434 3443", "to_the_nearest_spectators_Å": ["H3–N(l) 2.62", "N1–N(l) 3.34", "H2–N(l) 3.35"], "structure_Å": "N1 0.00 0.00 2.00; H2 -0.85 0.46 2.32; H3 0.04 -0.96 2.35; H4 0.82 0.53 2.30; Rh(s) 0.00 -0.02 -0.16; N(l) -0.01 -3.30 1.17; N(l) 2.79 -1.61 1.11; N(l) -2.62 3.05 1.13"}, "run_times": ["a search for a fragment's layers with the learned potential PET-MAD (104 atoms): 1,187 s on 16 vCPUs (AMD EPYC).", "anneals by molecular dynamics, and relaxations with a learned potential, and not DFT (76 atoms): 93 s on one shared H100.", "relaxations with a learned potential, and not DFT, 2 runs (76 to 80 atoms): 1 s each on one shared H100.", "rev-vdW-DF2 relaxation of a slab in our DFT code, 9 runs (76 to 80 atoms): 37 to 105 s each on 16 vCPUs (AMD EPYC).", "rev-vdW-DF2 single point on a slab in our DFT code, with a search for lower electronic states, 3 runs (76 to 80 atoms): 19 to 218 s each on 16 vCPUs (AMD EPYC).", "a search for a fragment's poses with the learned potential PET-MAD (68 atoms): 59 s on 16 vCPUs (AMD EPYC).", "a search for a fragment's poses among spectators with the learned potential PET-MAD (80 atoms): 129 s on 16 vCPUs (AMD EPYC).", "r²SCAN+rVV10 single point on a slab in our DFT code, with a search for lower electronic states, 2 runs (76 to 80 atoms): 127 to 148 s each on 16 vCPUs (AMD EPYC).", "optB88-vdW single point on a slab in our DFT code, with a search for lower electronic states, 2 runs (76 to 80 atoms): 39 to 43 s each on 16 vCPUs (AMD EPYC).", "RPBE single point on a slab in our DFT code, with a search for lower electronic states, 2 runs (76 to 80 atoms): 29 to 30 s each on 16 vCPUs (AMD EPYC).", "rev-vdW-DF2 force constants of an adsorbate by finite differences in our DFT code (80 atoms): 266 s on 16 vCPUs (AMD EPYC)."]}